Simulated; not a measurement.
{"formula": "CsAgFeF6", "space_group": "Pnma", "property": "band gap and magnetic moments under pressure", "method": {"name": "r²SCAN+U (U = 2.5 eV on Fe), from cells of slightly less and more volume with the shape and atoms relaxed, at 0 K", "program": "dft", "known_error": "In our tests of r²SCAN on nine mostly stiff crystals without moments, the gap's dE/d ln V was on average 1.0 eV from the measured one and its dE/dP 7 meV per GPa, though a soft crystal's error per GPa can be many times that, and those tests say nothing of a magnet's slopes."}, "notes": ["The remaining notes are on the crystal's structure and ground state.", "r²SCAN+U can choose the wrong magnetic order, or give one to a crystal that really has none."], "caution": "Some of these results are doubtful; see the notes after them.", "values": {"gap_slope_with_pressure_meV_per_GPa": 34.9, "gap_slope_with_log_volume_eV": -1.39, "least_direct_gap_slope_with_log_volume_eV": -1.3, "log_moment_slope_with_log_volume": -0.09, "hydrostatic_bulk_modulus_GPa": 39.7}, "structure": {"cell": {"a": 7.301, "b": 7.607, "c": 10.575}, "sites": [["Cs", "4c", 0.0213, 0.25, 0.3753], ["Ag", "4c", 0.1926, 0.25, 0.7449], ["Fe", "4a", 0, 0, 0], ["F", "4c", 0.0676, 0.25, 0.0093], ["F", "4c", 0.4387, 0.25, 0.8388], ["F", "8d", 0.124, 0.5134, 0.8387], ["F", "8d", 0.2256, 0.555, 0.0836]], "relaxed_in": "r²SCAN+U (U = 2.5 eV on Fe)", "starting_structure": "a measured one from the Crystallography Open Database"}, "ground_state": {"method": "r²SCAN+U", "program": "dft", "energy_above_hull_meV_per_atom": 0, "band_gap_eV": 0.83, "magnetic_order": "antiferromagnetic"}, "notes_on_the_results": {"notes": ["With 2% less and more volume (steps of 0.02 in ln V), and the shape and atoms relaxed, in the same magnetic order, the pressure changes by +0.85 and −0.74 GPa, which is a bulk modulus of 39.7 GPa. Each 1% of volume changes a by 0.43%, b by 0.23% and c by 0.34%.", "The r²SCAN+U gap changes by +26 meV when squeezed and by −29 meV when stretched, so dE/d ln V is −1.39 eV and dE/dP is 34.9 meV per GPa.", "The least direct gap changes by +27 meV when squeezed and by −25 meV when stretched, so its dE/d ln V is −1.30 eV and its dE/dP is 32.8 meV per GPa.", "The integral of the spin density's size, which is 0.63 μB per atom, changes by +0.17% when squeezed and by −0.17% when stretched, so d ln m/d ln V is −0.09.", "Its elastic constants didn't settle whether the structure is mechanically stable, and these results are for it with its symmetry kept.", "The remaining notes are on the crystal's structure and ground state.", "In its magnetic order, a distortion strains the crystal by up to 0.4% and shifts atoms by up to 0.08 Å, which is averaged out in the structure that is given.", "The crystal has moments on Ag, which has no U, and in our tests on such compounds the gap in r²SCAN+U was typically a third of HSE06's."]}, "run_times": {"this_property": ["r²SCAN+U relaxation in a fixed cell, 9 runs (72 atoms, 36 k-points, spin-polarised): from 3.1 min (5 steps) to 5.7 min (8 steps) on 16 vCPUs (AMD EPYC), summing to 40 min.", "r²SCAN+U single point with band energies, 3 runs (72 atoms, 36 k-points, spin-polarised): from 2.3 min (bands at 20 k-points) to 3.4 min (bands at 21 k-points) on 16 vCPUs (AMD EPYC), summing to 8.3 min.", "Together these used 13 vCPU-hours."]}}